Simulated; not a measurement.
{"material": "amorphous Li₃₅Si₃₀B₂₇Al₈ oxide", "nominal_atomic_percent": {"Al": 3.48, "B": 11.74, "Li": 15.22, "O": 56.52, "Si": 13.04}, "how_its_cells_were_made": "The learned potential PET-MAD-S 1.6 cooled 6 melts of about 100 atoms (starting temperature 3800 to 4200 K) at 110 to 120 K/ps, with its pressure corrected to DFT's, to 45% of their starting temperature, and then to 300 K in a few ps. VASP, in r²SCAN+rVV10 without spin, then relaxed each glass's atoms and volume at 0 K. Springs kept the hot anions from pairing. So fast a quench leaves more disorder than a real glass has, and the composition may really crystallise or unmix.", "cell": "Number 2 of 6. One cell's values scatter about the glass's.", "atoms_in_the_cell": {"Al": 4, "B": 11, "Li": 15, "O": 56, "Si": 13}, "structure": {"method": "A learned potential's quench, last relaxed in r²SCAN+rVV10 by our DFT code.", "cubic_cell_side_angstrom": 10.349, "positions_angstrom": {"Al": [[0.06, 0.95, 9.15], [1.53, 6.52, 1.0], [9.69, 6.25, 6.87], [9.87, 8.86, 0.74]], "B": [[6.01, 0.76, 3.18], [2.37, 7.52, 3.15], [6.17, 10.17, 5.51], [10.05, 1.65, 6.75], [8.24, 5.07, 2.89], [2.91, 3.78, 4.41], [3.24, 4.14, 6.62], [6.22, 5.72, 3.94], [0.96, 2.05, 4.68], [3.88, 1.92, 10.3], [2.81, 0.12, 9.58]], "Li": [[7.24, 8.31, 3.83], [2.18, 6.6, 5.58], [5.01, 2.61, 5.09], [4.77, 3.51, 8.21], [5.39, 3.46, 2.32], [7.25, 8.39, 7.06], [8.46, 6.84, 0.85], [3.67, 9.55, 1.69], [3.42, 1.36, 7.4], [3.0, 9.75, 4.64], [4.8, 7.19, 1.73], [9.27, 10.12, 3.44], [4.88, 7.6, 4.84], [5.27, 9.01, 9.48], [3.61, 1.95, 2.72]], "O": [[10.22, 9.43, 9.46], [8.84, 1.96, 6.1], [9.88, 0.25, 7.42], [4.45, 2.01, 9.13], [8.67, 4.8, 1.62], [3.85, 2.95, 6.54], [6.27, 8.85, 5.39], [0.88, 1.84, 6.01], [5.68, 0.71, 4.54], [0.38, 5.12, 7.68], [4.56, 6.16, 9.62], [1.77, 4.87, 1.59], [0.24, 10.02, 1.8], [3.51, 3.0, 0.79], [10.28, 7.21, 0.79], [3.43, 7.29, 7.42], [7.09, 3.05, 0.41], [9.14, 8.37, 3.93], [2.86, 7.54, 1.85], [6.73, 0.4, 0.02], [6.66, 0.48, 6.63], [5.42, 1.6, 2.38], [3.34, 9.31, 9.04], [0.28, 6.7, 5.5], [6.97, 4.69, 3.29], [2.73, 4.73, 5.47], [9.15, 1.41, 10.26], [2.59, 0.32, 2.98], [5.41, 8.81, 1.07], [2.03, 6.51, 9.64], [1.05, 7.03, 3.14], [9.18, 7.87, 7.5], [1.83, 2.95, 4.12], [0.25, 1.24, 3.79], [7.4, 2.11, 8.41], [1.19, 2.15, 1.51], [1.8, 0.79, 9.0], [8.24, 5.39, 6.49], [6.39, 7.73, 8.54], [10.24, 2.44, 8.04], [7.0, 10.19, 2.74], [7.06, 5.73, 10.24], [3.41, 0.62, 0.37], [4.04, 3.62, 3.73], [9.04, 5.8, 3.68], [3.5, 9.91, 6.47], [6.07, 5.05, 7.89], [5.89, 6.83, 3.29], [1.31, 3.6, 9.72], [9.09, 4.28, 9.47], [3.04, 7.84, 4.27], [6.62, 3.2, 6.16], [8.12, 8.7, 0.98], [1.32, 8.66, 7.33], [5.9, 5.57, 5.29], [3.21, 4.78, 7.85]], "Si": [[1.91, 3.47, 0.87], [6.79, 4.82, 6.44], [2.92, 8.86, 7.48], [10.22, 9.04, 7.86], [1.16, 0.82, 2.45], [10.03, 7.06, 4.05], [6.07, 6.27, 9.02], [7.6, 1.69, 9.96], [6.8, 9.59, 1.19], [7.41, 1.91, 6.82], [3.22, 6.19, 8.66], [0.12, 3.93, 8.7], [7.96, 4.4, 0.23]]}}, "density": {"method": "The volume that VASP's r²SCAN+rVV10 gave after the learned potential's quench.", "known_error": "It was 4% from the measured density (root mean square) in 45 oxide glasses and dense films.", "g_per_cm3": 2.38}, "thermal_conductivity": {"method": "Calculated by the harmonic theory of Allen and Feldman, in r²SCAN+rVV10 without spin, by our plane-wave PAW DFT code. That relaxed the cell's atoms again at its volume, to 0.003 eV/Å, and found its force constants by perturbation theory, at 500 eV and Γ. They were interpolated to 4×4×4 wavevectors, with the long-ranged forces of the Born charges. A mode's diffusivity sums its couplings to the others by the heat flux, and we gave that sum's delta function a Gaussian's standard deviation of 1.5 meV, which is four spacings of the lower half of the modes. The modes have Bose–Einstein statistics, and the structure is frozen at every temperature. Anharmonicity, the long free paths of sound waves, any electrons' heat and a film's interfaces are left out.", "known_error": "It usually reads low, and it failed its check on films. For about 55 bulk oxide glasses at room temperature, it gave a median 0.8 of the measured value, and 0.65 to 1.1 for eight in ten. About a quarter of those were measured as diffusivities, which we multiplied by our own heat capacities. For 19 oxide and nitride films the median was 0.8 too, but that range was 0.5 to 1.6, and it predicted the changes between one laboratory's films no better than assuming none. In–Zn and In–Ga–Zn oxides read 0.45 to 0.75, and no oxide of Hf or Zr could be checked. Other temperatures are nearly unchecked, and the cold values can be much lower still, as Si₃N₄'s was at 100 K.", "at_300_k_w_per_m_k": 0.963, "along_x_y_and_z_at_300_k_w_per_m_k": [0.845, 1.05, 0.993], "by_temperature_w_per_m_k": {"100 K": 0.449, "150 K": 0.646, "200 K": 0.787, "250 K": 0.888, "300 K": 0.963, "400 K": 1.06, "500 K": 1.13, "600 K": 1.17}}, "dielectric_response": {"method": "Perturbation theory in r²SCAN+rVV10 by our DFT code, on a shifted 2×2×2 mesh, with the ions' part from the harmonic modes at Γ. One soft mode can dominate that part in a cell.", "known_error": "These weren't themselves checked against measurements. In 356 oxide cells both constants were a median 2% above those of a method in VASP, whose static constant erred by about 25% against measured oxides. That one was 1.6 to 1.8 times too high for five of nine films with much La or Zr, and only 0.4 to 0.6 of the four highest measured constants, those of Nb₂O₅, SrTa₂O₆, LaLuO₃ and a bismuth borate.", "electronic_dielectric_constant": 2.42, "static_dielectric_constant": 5.82, "mean_born_charges_e": {"Al": 2.73, "B": 2.14, "Li": 1.06, "O": -1.64, "Si": 3.18}}, "run_times": ["r²SCAN+rVV10 relaxation, perturbation theory with a field and Allen–Feldman sums in our DFT code (99 atoms): 314 s on 16 vCPUs (AMD EPYC)."]}